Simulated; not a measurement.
{"formula": "PdGeSeS2", "space_group": "C2/m", "property": "point defect", "of": {"defect": "Pd vacancy"}, "method": {"name": "HSE06 supercell at one k-point, with the atoms held where r²SCAN+rVV10 left them after a search in PBEsol, and corrected for its size", "program": "VASP 6.6.1, with our DFT code for the band gap and the permittivities, and pydefect 0.10.1 for the correction"}, "notes": ["Charges from +2 to −2 were calculated, in a supercell of 50 atoms whose images lie 10.1 Å apart. There, at one mean-value k-point, away from Γ, VASP relaxed 35 defect structures with PBEsol, and then, with r²SCAN+rVV10, the best at each charge that the defect held. A relaxation stops, often at its first step in the second functional, once it is predicted to gain under 4 meV more in the first or 8 meV in the second, and that gain is counted. One that runs out of steps may have up to 50 meV left. The size correction (after Kumagai and Oba) uses a static permittivity of 6.4 to 11.7 by axis.", "At a charge of 0 or above, the vacancy's holes can bond the anions around it in many ways. So further starting structures brought those anions together, or moved one towards the empty site. The most promising new structures, if any, were also relaxed in r²SCAN+rVV10, and count where it finds them clearly lower. A still lower one isn't ruled out.", "Only the nearest neighbours are listed, so longer bonds may be left out.", "The remaining notes are on the crystal's structure and ground state.", "The gap in r²SCAN+rVV10 is typically 20 to 30% too narrow, by our tests."], "caution": "Some of these results are doubtful; see the notes after them.", "values": {"host_band_gap_eV": 2.04, "stable_charges": [1, 0, -1, -2], "further_charges_may_be_stable": true, "transition_levels": [{"charges": "+1/0", "above_valence_band_eV": 0.31, "below_conduction_band_eV": 1.73}, {"charges": "0/-1", "above_valence_band_eV": 1.0, "below_conduction_band_eV": 1.05}, {"charges": "-1/-2", "above_valence_band_eV": 1.34, "below_conduction_band_eV": 0.7}]}, "structure": {"cell": {"a": 14.324, "b": 3.502, "c": 9.364, "beta": 107.33}, "sites": [["Pd", "4i", 0.1174, 0, 0.4823], ["Ge", "4i", 0.4152, 0, 0.1904], ["Se", "4i", 0.4118, 0, 0.7071], ["S", "4i", 0.1294, 0, 0.9646], ["S", "4i", 0.3251, 0, 0.3476]], "relaxed_in": "r²SCAN+rVV10", "starting_structure": "a calculated one from the Open Quantum Materials Database"}, "ground_state": {"method": "r²SCAN+rVV10", "program": "our DFT code", "energy_above_hull_meV_per_atom": 2, "magnetic_order": "none"}, "notes_on_the_results": {"notes": ["VASP then ran HSE06 on five of the defect's structures and on the perfect cell, with the atoms held. Those are the states that were stable in r²SCAN or might become so, and the hybrid hasn't tested any other charge. The valence-band top is the perfect cell's highest level, moved by r²SCAN's step from its k-point to the true top, and the gap of 2.0 eV is HSE06's by our DFT code.", "As the Fermi level rises through the gap, the defect's charge goes from +1 to 0, then −1, then −2. (+1/0) lies 0.31 eV above the valence-band top and 1.73 eV below the conduction-band bottom. (0/−1) lies 1.00 eV above the valence-band top and 1.05 eV below the conduction-band bottom. (−1/−2) lies 1.34 eV above the valence-band top and 0.70 eV below the conduction-band bottom.", "Counting from the valence-band top, the study from r²SCAN+rVV10's energies, in the same gap, has (+1/0) at 0.01 eV; (0/−1) at 1.11 eV; (−1/−2) at 1.49 eV.", "At a charge of −2, one Pd atom nearby moves 1.7 Å, to lie between two empty sites, and then has 4 S at 2.38 Å. At a charge of −1, with one unpaired electron and 79% of the atoms' spin on four Se, one Pd atom nearby moves 1.7 Å, to lie between two empty sites, and then has 4 S at 2.38 Å. At a charge of 0, its 2 nearest S (at first 2.34 Å away) move by up to 0.1 Å outwards and 0.2 Å inwards, and its 2 nearest Se (at first 2.44 Å away) move by up to 0.2 Å inwards. At a charge of +1, with one unpaired electron and 65% of the atoms' spin on two Se, one Se atom nearby moves 2.8 Å, into the empty site, and then has 2 S at 2.20 to 2.31 Å.", "At a charge of +1, HSE06 leaves a force of 0.8 eV/Å, net of any in the perfect cell, on an atom, so that state might gain up to some tenths of an eV by relaxing.", "The study in r²SCAN has these doubts, which the hybrid hasn't tested. With the Fermi level at the valence-band top, Ge on Pd's site and a distant vacancy of Ge together cost 0.5 eV less, so there this vacancy may turn into such a pair."], "on_the_method": {"known_error": "This sort of defect wasn't checked systematically, but donors' levels deeper than 0.1 eV were 0.3 eV from measured ones on average, and anion vacancies' 0.5 eV."}}, "run_times": {"this_property": ["Our DFT code, r²SCAN single point, 2 runs (10 atoms): 11 s (60 k-points) and 23 s (225 k-points) on 4 vCPUs (AMD EPYC).", "Our DFT code, r²SCAN single point with band energies (10 atoms, 60 k-points, bands at 104 k-points): 9 s on 16 vCPUs (AMD EPYC).", "Our DFT code, r²SCAN single point with band energies, 2 runs (10 atoms, 60 k-points): 13 s (bands at 26 k-points) and 16 s (bands at 32 k-points) on 4 vCPUs (AMD EPYC).", "Our DFT code, HSE06 single point with band energies (10 atoms, 60 k-points, bands at 5 k-points): 2.2 min on 16 vCPUs (Intel Xeon).", "Our DFT code, r²SCAN single point with band energies (10 atoms, 96 k-points, bands at 4 k-points): 10 s on 4 vCPUs (Intel Xeon).", "Our DFT code, r²SCAN DFPT Γ-point phonons, permittivity and Born charges with their ground state (10 atoms, 60 k-points, further k-points of its own for the field's response): 56 s on 16 vCPUs (Intel Xeon).", "pydefect, finite-size charge corrections, 36 runs: 1 to 3 s each on 4 vCPUs, summing to 82 s.", "Its runs, timed or not, include those on the perfect crystal, and the semilocal search for the defect's structures."]}}